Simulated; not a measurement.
{"formula": "RaAmF5", "space_group": "C2/c", "property": "effective masses", "method": {"name": "r²SCAN without spin–orbit coupling or phonons, as the bare bands' conductivity masses, averaged over each edge's carriers at 300 K", "program": "The DFT code and BoltzTraP2 26.3.1"}, "notes": ["A carrier's mass is the harmonic mean over directions.", "The distance to the next band is the least at one k-point, among the states within 0.1 eV of the edge.", "The moments are held in their order, which a real crystal may have lost at 300 K. Another order, even of nearly the same energy, can halve or double a heavy mass.", "Values are capped at 50 mₑ. A heavier mass is only rough, and the interpolation's noise can make it far too light.", "In reality an actinide's 5f bands are much changed by spin–orbit coupling and by correlation, which are left out, so the figures for any edge that is made of them are only a rough guide.", "Coordinates of k are in the reciprocal axes of the conventional cell.", "The remaining notes are on the crystal's structure and ground state.", "One compound that might be among its lowest competing phases, Ra₄Am₃F₁₇ (structure by analogy, space group P1, with 48 atoms in its primitive cell), went uncalculated, so the energy above the hull may be too low.", "Nearly all the compounds of Am and Ra from which the hull is built are copies of like elements' compounds, so a missing competing phase is likelier than usual.", "A partly filled 5f shell has several states in r²SCAN, and a calculation can end in one that is up to 0.1 eV per atom above the lowest, with another gap and another ranking of the magnetic orders. In our tests against measurement, r²SCAN bound trivalent americium too weakly, by about 0.8 eV for each Am atom, and tetravalent by 0.4. So it can make americium divalent where it really isn't.", "The ground state's moments on americium are the spins alone, without the orbital moments that spin–orbit coupling brings. In trivalent americium, the usual kind, the orbital moment cancels the spin, so americium may really have no moment.", "r²SCAN puts the filled 5f levels of americium too high and the empty ones too low, so the real gap may be much wider than r²SCAN's, as it was by 1.5 to 2 eV in our tests of three dioxides.", "With spin–orbit coupling a gap in r²SCAN is usually too narrow, so it needn't be nearer the real one than the gap without.", "r²SCAN can choose the wrong magnetic order, or give one to a crystal that really has none."], "caution": "Some of these results are doubtful; see the notes after them.", "structure": {"cell": {"a": 4.569, "b": 16.84, "c": 6.131, "beta": 92.67}, "sites": [["Ra", "4e", 0, 0.174, 0.25], ["Am", "4e", 0, 0.4266, 0.25], ["F", "4e", 0, 0.8836, 0.25], ["F", "8f", 0.0149, 0.3146, 0.012], ["F", "8f", 0.2215, 0.4623, 0.5963]], "relaxed_in": "r²SCAN", "starting_structure": "a guess, made by putting other elements into another crystal's structure, with its cell estimated from like compounds, by learned potentials and a fit to DFT's volumes"}, "values": {"electron_mass_mₑ": "over 50", "electron_masses_by_direction_mₑ": {"at 2° from the normal to the bc plane": 33, "at 2° from c": "over 50", "along b": "over 50"}, "electron_density_of_states_mass_mₑ": 22, "effective_density_of_conduction_states_at_300_K_per_cm3": 2.7e+21, "conduction_bottom_at": "zone-boundary point k = (0, 1, 0.5)", "distance_to_the_next_conduction_band_of_its_spin_eV": 2.64, "hole_mass_mₑ": "over 50", "hole_masses_by_direction_mₑ": {"along a": "over 50", "normal to the ab plane": "over 50", "along b": "over 50"}, "hole_density_of_states_mass_mₑ": 38, "effective_density_of_valence_states_at_300_K_per_cm3": 5.9e+21, "valence_top_at": "near k = (0.35, 0, 0.46)", "distance_to_the_next_valence_band_of_its_spin_eV": 0.04}, "ground_state": {"method": "r²SCAN", "program": "dft", "energy_above_hull_meV_per_atom": 0, "magnetic_order": "antiferromagnetic"}, "notes_on_the_results": {"notes": ["Electrons, whose edge lies at the zone-boundary point k = (0, 1, 0.5): 32.9 mₑ at 2° from the normal to the bc plane, 260 at 2° from c and 770 along b, with a harmonic mean of 84. Their density-of-states mass, with all bands and valleys, is 22.5 mₑ. At the edge's own wavevector, the next band of its spin lies 2.64 eV higher. Among the states within 0.1 eV of the edge, that vertical distance is no smaller.", "Holes, whose edge lies at a point near k = (0.35, 0, 0.46): 65 mₑ along a, 780 normal to the ab plane and 13000 along b, with a harmonic mean of 180. Their density-of-states mass, with all bands and valleys, is 38.2 mₑ. At the edge's own wavevector, the next band of its spin lies 0.09 eV lower. Among the states within 0.1 eV of the edge, that vertical distance falls to about 0.04 eV.", "HSE06 puts the valence top near k = (0.33, 0, 0.33), so the holes' masses may differ from these.", "The gap of these bands, 0.91 eV, is well under HSE06's, 3.80, so their edges may be other states than the real ones, or have other shapes."], "on_the_method": {"known_error": "We have no test on magnets or on bands as narrow as its electrons' and holes', whose masses depend strongly on the functional, and whose real carriers often hop as small polarons."}}, "run_times": {"this_property": ["r²SCAN single point with band energies, 5 runs (14 atoms, 162 k-points, spin-polarised): from 91 s (bands at 40 k-points) to 4.0 min (bands at 320 k-points) on 16 vCPUs (Intel Xeon), summing to 12 min.", "BoltzTraP2, band interpolation and Boltzmann transport (14 atoms, 8 bands, 74 irreducible k-points): 4 s on 4 vCPUs (Intel Xeon).", "Together these used 3.1 vCPU-hours."]}}